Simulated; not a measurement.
{"formula": "K3AuGe4", "space_group": "Pmmn", "property": "spin–orbit splittings at the band edges", "method": {"name": "r²SCAN with spin–orbit coupling", "program": "dft", "known_error": "In our tests on 11 semiconductors with no atom heavier than tellurium, r²SCAN's split-off energies were typically 5% under the measured ones (in Carrier and Wei, arXiv:cond-mat/0403409), while its gaps are usually too narrow, and its spin splittings have had only one test against measurement (Sakano et al., arXiv:1205.3005)."}, "notes": ["The bands, and so the gap, were made self-consistent with spin–orbit coupling, with no atom moved.", "The crystal has an inversion, which with time reversal keeps every level twofold, so no band's spins are split.", "Coordinates of k are in the reciprocal axes of the conventional cell.", "The remaining notes are on the crystal's structure and ground state.", "In an intermetallic compound, boride, carbide or silicide of a transition metal, the gap in r²SCAN can be too wide as well as too narrow."], "structure": {"origin_choice": 2, "cell": {"a": 6.688, "b": 11.918, "c": 6.104}, "sites": [["K", "2a", 0.25, 0.25, 0.0761], ["K", "4e", 0.25, 0.0139, 0.6678], ["Au", "2b", 0.25, 0.75, 0.812], ["Ge", "4e", 0.25, 0.6346, 0.1744], ["Ge", "4f", 0.5462, 0.25, 0.5557]], "relaxed_in": "r²SCAN", "starting_structure": "a measured one from the Crystallography Open Database"}, "values": {"r²SCAN_gap_without_the_coupling_eV": 0.97, "r²SCAN_gap_with_the_coupling_eV": 0.89, "valence_top_at": "Γ", "conduction_bottom_at": "zone-boundary point k = (0.5, 0.5, 0)", "valence_spin_splitting_meV": 0, "valence_spin_splitting_coefficient_α_eV_Å": 0, "conduction_spin_splitting_meV": 0, "conduction_spin_splitting_coefficient_α_eV_Å": 0}, "ground_state": {"method": "r²SCAN", "program": "dft", "energy_above_hull_meV_per_atom": 0, "magnetic_order": "none"}, "notes_on_the_results": {"notes": ["Without the coupling, neither edge is a threefold level that lies clear of the other bands, so no split-off energy is given."]}, "run_times": {"this_property": ["r²SCAN+SOC single point with band energies (16 atoms, 24 k-points, with a search for the band edges over many further k-points): 35 s on 16 vCPUs (AMD EPYC)."]}}